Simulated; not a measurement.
{"step": "Ti(cyclo[CCHCHCHCH])(CH3)2(Cp)* → Ti(CH3)2(Cp)* + cyclo[CCHCHCHCH]*", "abbreviations": {"Cp": "cyclopentadienyl, C5H5"}, "face": "C54-TiSi₂(131)", "about": "Part of a network of reactions for the thermal atomic layer deposition of TiSi2 on itself. The slab was cut from the crystal at rev-vdW-DF2's lattice (a = 4.805, b = 8.267, c = 8.541 Å), and is 7.5 Å thick, with its lowest 50% of atoms held and Si and Ti outermost. In rev-vdW-DF2 its surface energy is 10% above that of the lowest face that was tried, (111), at chemical potentials midway between those of the film's equilibria with its two neighbouring solids. In rev-vdW-DF2's tests of this slab with Cl, CO and an adatom, a finer k-mesh than the energies' moved an energy of adsorption by up to 0.01 eV (0.8%), a wider cell (where the site was the same) by 0.008 eV (0.5%), and more held layers by 0.01 eV (0.7%), where the percentages are of those energies' mean size. By rev-vdW-DF2's static energies this ending would take up more Si even at the film's Si-poor limit, so a lone fragment here binds to a face that would probably be partly covered. The film is taken to be this form of the crystal, though it may grow in another, or be amorphous.", "method": "Plane-wave PAW DFT in our DFT code. rev-vdW-DF2 made the structures and vibrations, from starts that learned potentials proposed, and r²SCAN+rVV10, optB88-vdW and RPBE are single points on those structures. optB88-vdW is close kin to rev-vdW-DF2, so their agreement shows little, and RPBE has no dispersion, so it binds large fragments too weakly. A star marks what is adsorbed. Each fragment is alone in its cell on a clean face, where a film that grows is crowded and rough. Energies are electronic, with no zero-point energy unless they say so. The slab is Ti40Si80, with its lowest 60 atoms held, in a cell of 1.84 nm² by 27.5 Å, with a dipole correction. Its k-mesh is 2×2 shifted for structures and 3×3 for energies, which are extrapolated from a Gaussian smearing of 0.2 eV. Each energy had a search for lower electronic states. rev-vdW-DF2's also tested for a magnet, and the other methods have spin only where it found one. Wavenumbers are with the slab held still, so by the reduced mass the stretch of a bond to one of its atoms is too low, by up to about half where that atom is much the lighter. Reactants and products are each at their lowest found, and apart, from runs that aren't among those timed here. Atoms count as bonded within 1.22 times the sum of their covalent radii plus 0.1 Å, and hollows of different stacking aren't told apart.", "search": "The learned potential PET-MAD began 32 scans, and refined the lowest, which it also tried at 24 other places. Another learned potential climbed from 32 copies of the lowest tops. DFT tried 3 of the lowest paths, and a lower one may exist. Moves between sites and conformers are taken to be faster than the step. One calculator jumped between all these structures, which is the likely cause of any warning on its trajectory's energy.", "known_errors": ["Against 15 barriers of small molecules on Ru, Rh, Ir and NiAl, derived from measurements (three are those of functionals that match molecular beams, one of them RPBE), the mean absolute error was 0.41 eV (46% of the mean size) in rev-vdW-DF2, 0.50 (55%) in r²SCAN+rVV10, 0.35 (39%) in optB88-vdW and 0.16 (18%) in RPBE. On average rev-vdW-DF2 put the 7 from the gas 0.56 eV (77%) too low, the 5 splittings on the surface 0.29 eV (31%) too low and the 3 recombinations 0.28 eV (22%) too high. In rev-vdW-DF2, 29 differences between them of over 0.2 eV (0.87 on average) were 58% off, and 86% had the right sign. So rev-vdW-DF2 missed our pass mark (0.2 eV and 25%, with differences under 50% off and 85% right in sign). RPBE met it. Trends between faces are barely tested. No measured case had a halogen, a precursor or a large ligand, or was on Mo or a silicide.", "In all 26 whole reactions that were checked against tabulated enthalpies (of metal halides, carbonyls and RuO₄), all four methods put the way from the gaseous precursor to the film too far uphill, by a mean 1.6 to 1.9 eV a molecule (47% to 57% of the mean size). Their spread doesn't show this error, and how it's shared among the steps is unknown.", "A random 162 steps were searched again on PET-MAD alone, about three times as hard and from another seed. In rev-vdW-DF2 its top was over 0.1 eV lower (about 14% of a typical barrier) in 24, and that much higher in 11. Only 10 of the lower ones were converged saddles that lead to the products, and those were at most 0.5 eV lower.", "As a test of the program alone, VASP made r²SCAN+rVV10 single points on the same structures for 1099 steps of smaller fragments without spin. Its barriers differed from our DFT code's by a mean 0.004 eV (0.6% of their mean size), and by at most 0.03."], "outcome": "The top is a saddle that was converged on DFT's forces, with a negative curvature along its mode. DFT relaxations from its two sides gave the structures before and after it. Those could stop at 0.05 eV/Å, so either may be a shelf and no true minimum.", "top_above_the_reactants_eV": {"r²SCAN+rVV10": 1.05, "optB88-vdW": 0.94, "RPBE": 1.02}, "reaction_energy_eV": {"rev-vdW-DF2": -2.05, "r²SCAN+rVV10": -2.14, "optB88-vdW": -1.93, "RPBE": -1.85, "range": "0.29 eV, 15% of their mean size (0.21 eV without RPBE)", "signs": "agree"}, "rates": {"about": "By transition-state theory, at kT/h over the highest in free energy of the top and the two sides, with no tunnelling, diffusion or count of equivalent paths. Where two fragments meet, a constant is per site, and is to be multiplied by both coverages. The adsorbate's atoms vibrate harmonically on a rigid slab, with imaginary modes and those under 50 cm⁻¹ raised to that, which understates the entropy of what is loosely bound.", "°C": [200, 300, 400], "forward": {"rev-vdW-DF2_zero_point_change_to_the_top_eV": -0.1, "rev-vdW-DF2_prefactor_over_the_top_at_300_°C_per_s": "2.4e+13", "log10_rate_constant_per_s": {"rev-vdW-DF2": [4.1, 5.8, 7.0], "r²SCAN+rVV10": [3.1, 5.0, 6.3], "optB88-vdW": [4.3, 6.0, 7.1], "RPBE": [3.5, 5.3, 6.6], "range": [1.2, 1.0, 0.8], "range_without_RPBE": [1.2, 1.0, 0.8]}}, "backward": {"rev-vdW-DF2_zero_point_change_to_the_top_eV": -0.06, "rev-vdW-DF2_prefactor_over_the_top_at_300_°C_per_s": "6.6e+13", "log10_rate_constant_per_s": {"rev-vdW-DF2": [-17.7, -12.1, -8.2], "r²SCAN+rVV10": [-19.7, -13.7, -9.6], "optB88-vdW": [-16.2, -10.9, -7.2], "RPBE": [-16.2, -10.9, -7.2], "range": [3.5, 2.8, 2.4], "range_without_RPBE": [3.5, 2.8, 2.4]}}}, "in_rev-vdW-DF2": {"apart": {"Ti(cyclo[CCHCHCHCH])(CH3)2(Cp)*": "Ti to 1 Si and 1 Ti; C to 1 Ti (×6); H to 1 Ti (×2)", "Ti(CH3)2(Cp)*": "Ti to 3 Si and 2 Ti; C to 1 Ti (×2); H to 1 Ti (×2); C to 1 Si", "cyclo[CCHCHCHCH]*": "C to 1 Si and 1 Ti; C to 1 Ti (×4)"}, "along_the_path": {"before": {"eV_against_the_top_on_the_structures_mesh": -0.97, "parting_Ti1–C20_Å": 2.15, "bonded": "Ti to 1 Si and 1 Ti; C to 1 Ti (×6); H to 1 Ti (×2)"}, "top": {"eV_against_the_top_on_the_structures_mesh": 0.0, "parting_Ti1–C20_Å": 3.23, "bonded": "Ti to 3 Si and 2 Ti; C to 1 Ti (×3); H to 1 Ti (×2)"}, "after": {"eV_against_the_top_on_the_structures_mesh": -1.22, "parting_Ti1–C20_Å": 4.63, "bonded": "Ti to 3 Si and 2 Ti; C to 1 Ti (×4); H to 1 Ti (×2); C to 1 Si and 1 Ti"}}, "at_the_top": {"bonds_to_the_slab_Å": {"Ti1–Si(s)": [2.79, 2.87, 3.03], "Ti1–Ti(s)": [3.19, 3.25], "C2–Ti(s)": [2.11], "H3–Ti(s)": [2.12], "H5–Ti(s)": [2.06], "C20–Ti(s)": [2.02], "C27–Ti(s)": [2.61]}, "own_bonds_Å": {"Ti1–C2": 2.42, "Ti1–C6": 2.2, "Ti1–C10": 2.39, "Ti1–C12": 2.4, "C10–C12": 1.42, "Ti1–C14": 2.42, "C12–C14": 1.41, "Ti1–C16": 2.4, "C14–C16": 1.42, "Ti1–C18": 2.4, "C10–C18": 1.42, "C16–C18": 1.42, "C20–C21": 1.42, "C21–C23": 1.42, "C23–C25": 1.41, "C20–C27": 1.47, "C25–C27": 1.43}, "bader_charge_e": -0.71, "bader_charges_e": {"Ti1": 1.57, "C2": -0.53, "C6": -0.37, "C10": -0.15, "C12": -0.11, "C14": -0.11, "C16": -0.14, "C18": -0.15, "C20": -0.48, "C21": -0.06, "C23": -0.11, "C25": -0.09, "C27": -0.25}, "work_function_eV": {"clean": 4.37, "with_it": 4.26}, "d_band_centre_of_the_bonded_atoms_when_clean_eV": 1.04, "largest_move_of_a_slab_atom_Å": 0.21, "wavenumbers_cm-1": "35i 62 65 69 80 107 121 124 128 157 184 190 210 247 262 278 294 296 349 352 425 430 452 522 577 579 582 602 605 612 622 698 709 789 793 807 811 812 821 830 831 849 889 899 965 1005 1007 1015 1030 1050 1058 1076 1100 1115 1133 1154 1233 1247 1293 1352 1366 1370 1376 1388 1396 1397 1427 1431 1441 2646 2759 2891 2977 3015 3049 3061 3099 3107 3112 3119 3130 3135 3144 3160", "structure_Å": "Ti1 0.00 0.00 1.99; C2 0.98 2.21 2.21; H3 2.08 2.29 2.01; H4 0.90 2.22 3.30; H5 0.48 3.17 1.89; C6 2.01 -0.31 2.83; H7 2.25 0.39 3.64; H8 2.07 -1.33 3.24; H9 2.78 -0.19 2.06; C10 -1.74 -1.19 3.12; H11 -2.15 -2.08 2.67; C12 -0.64 -1.12 4.02; H13 -0.04 -1.97 4.35; C14 -0.43 0.23 4.36; H15 0.35 0.61 5.02; C16 -1.39 1.01 3.67; H17 -1.50 2.10 3.71; C18 -2.21 0.13 2.92; H19 -3.07 0.41 2.32; C20 0.66 -3.16 1.94; C21 -0.20 -4.21 2.35; H22 -1.29 -4.14 2.44; C23 0.53 -5.41 2.57; H24 0.12 -6.35 2.96; C25 1.89 -5.12 2.36; H26 2.73 -5.76 2.63; C27 2.01 -3.77 1.92; H28 2.93 -3.20 2.06; Si(s) 1.26 -0.13 -0.49; Si(s) -1.53 -1.01 -0.43; Si(s) -1.51 1.46 0.04; Ti(s) 1.12 2.33 0.12; Ti(s) 0.51 -2.54 0.02; Ti(s) 3.01 -4.16 -0.46"}}, "notes": ["Whatever has over nine atoms other than H is in a wider cell than the rest. Each energy is taken against its own cell's clean slab."], "doubts": ["Some of these results are doubtful; see the notes after them."], "notes_on_the_results": {"doubts": ["Ti(cyclo[CCHCHCHCH])(CH3)2(Cp)* has a ring that lies on the slab, and holds its Ti by only one carbon, so it's well on the way to splitting."]}, "run_times": ["a search for a fragment's poses with the learned potential PET-MAD (148 atoms): 1,412 s on 16 vCPUs (AMD EPYC).", "a search for a step's saddles with the learned potential PET-MAD (148 atoms): 4,064 s on 16 vCPUs (Intel Xeon).", "rev-vdW-DF2 search for a saddle and its ends in our DFT code, with the learned potential PET-MAD choosing the steps, 2 runs (148 atoms): 3,517 to 7,671 s each on 16 vCPUs (AMD EPYC, Intel Xeon).", "rev-vdW-DF2 relaxation of a slab in our DFT code (120 atoms): 102 s on 16 vCPUs (AMD EPYC).", "rev-vdW-DF2 single point on a slab in our DFT code, with a search for lower electronic states, 3 runs (120 to 148 atoms): 76 to 1,208 s each on 16 vCPUs (AMD EPYC, Intel Xeon).", "r²SCAN+rVV10 single point on a slab in our DFT code, with a search for lower electronic states, 2 runs (120 to 148 atoms): 217 to 331 s each on 16 vCPUs (AMD EPYC).", "optB88-vdW single point on a slab in our DFT code, with a search for lower electronic states, 2 runs (120 to 148 atoms): 125 to 130 s each on 16 vCPUs (AMD EPYC).", "RPBE single point on a slab in our DFT code, with a search for lower electronic states, 2 runs (120 to 148 atoms): 148 to 221 s each on 16 vCPUs (Intel Xeon).", "searches for saddles and their ends with a learned potential, and not DFT (148 atoms): 40 s on one shared H100.", "rev-vdW-DF2 force constants of an adsorbate by finite differences in our DFT code, 5 runs (148 atoms): 1,127 to 4,404 s each on 16 vCPUs (AMD EPYC, Intel Xeon)."]}